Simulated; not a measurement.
{"formula": "Cs3Sb2Cl9", "space_group": "P-3m1", "property": "second-order optical susceptibility", "method": {"name": "the symmetry of the structure as r²SCAN+rVV10 relaxed it, within 0.03 Å", "program": "dft", "known_error": "It is exact for that structure, but the relaxation can lose a weak distortion, and can't find one that the starting structure's symmetry forbids."}, "notes": ["The values leave out spin–orbit coupling.", "The remaining notes are on the crystal's structure and ground state.", "The gap of a halide in r²SCAN+rVV10 is typically 25 to 35% too narrow, by our tests.", "With spin–orbit coupling a gap in r²SCAN+rVV10 is usually too narrow, so it needn't be nearer the real one than the gap without."], "structure": {"cell": {"a": 7.497, "c": 9.232}, "sites": [["Cs", "1a", 0, 0, 0], ["Cs", "2d", "1/3", "2/3", 0.3311], ["Sb", "2d", "1/3", "2/3", 0.8094], ["Cl", "3e", 0.5, 0, 0], ["Cl", "6i", 0.1714, 0.8286, 0.6611]], "relaxed_in": "r²SCAN+rVV10", "starting_structure": "a measured one from the Crystallography Open Database"}, "values": {"powder_d_pm_per_V": 0.0, "largest_d_with_pump_and_harmonic_polarised_alike_pm_per_V": 0.0}, "ground_state": {"method": "r²SCAN+rVV10", "program": "dft", "energy_above_hull_meV_per_atom": 0, "magnetic_order": "none"}, "notes_on_the_results": {"notes": ["It is zero, since the crystal has an inversion centre.", "The remaining notes are on the crystal's structure and ground state.", "The crystal's relaxation began in space group P321 with 14 atoms in the primitive cell, and ended within 0.03 Å of the higher symmetry of space group P-3m1."]}}